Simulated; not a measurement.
{"formula": "ScCoRhIn", "space_group": "F-43m", "property": "Bader charges", "method": {"name": "r²SCAN, with Bader's analysis of the density", "program": "our DFT code", "known_error": "In our tests on over 100 crystals, our DFT code's and VASP's mean charges of an element differed by 0.01 e in the median, and by about 0.3 e at most, in perchlorates, where our DFT code's match a calculation with all the electrons."}, "notes": ["A Bader charge is not an oxidation state: in a salt it's usually smaller, and in an alloy it also counts how the atoms share the space.", "Our own script averages the atoms' charges, and gives any maximum of the density on a bond between two like atoms of a non-metal or metalloid to those atoms.", "Electrons between the atoms, as in an electride, count as an atom's unless the density has a maximum there.", "The remaining notes are on the crystal's structure and ground state.", "r²SCAN puts the magnetic metals Cr, Fe and Co too low in energy beside many of their compounds, so one that has been made can seem unstable, most of all where that element is among its competing phases.", "r²SCAN can give a metal moments that are too large, or that the real one lacks, and can choose the wrong order."], "caution": "The crystal's structure or ground state is in some doubt; see the notes after the results.", "structure": {"cell": {"a": 6.341}, "sites": [["Sc", "4a", 0, 0, 0], ["Co", "4c", 0.25, 0.25, 0.25], ["Rh", "4d", 0.75, 0.75, 0.75], ["In", "4b", 0.5, 0.5, 0.5]], "relaxed_in": "r²SCAN", "starting_structure": "a calculated one from the Open Quantum Materials Database"}, "values": {"mean_charges_e": {"Sc": 1.55, "Co": -0.45, "Rh": -1.29, "In": 0.18}, "mean_basin_volumes_Å3": {"Sc": 10.1, "Co": 15.5, "Rh": 20.9, "In": 17.2}}, "ground_state": {"method": "r²SCAN", "program": "our DFT code", "energy_above_hull_meV_per_atom": 69, "magnetic_order": "antiferromagnetic"}, "notes_on_the_results": {"notes": ["The remaining notes are on the crystal's structure and ground state.", "In its magnetic order, a distortion strains the crystal by up to 1.0%, which is averaged out in the structure that is given."]}, "run_times": {"this_property": ["Our DFT code, r²SCAN single point with Bader charges (16 atoms, 392 k-points, spin-polarised): 49 s on 16 vCPUs (AMD EPYC)."]}}